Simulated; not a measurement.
{"formula": "ZnSe", "space_group": "F-43m", "property": "a dopant's or impurity's charge states, levels and formation energy", "of": {"defect": "interstitial Al"}, "series": ["Guests between the atoms in ZnSe (F-43m)", "Al between the atoms in different crystals"], "results": {"r²SCAN": {"method": {"name": "r²SCAN supercell at one k-point, searched from several starting structures in PBEsol, with more supplied afterwards, corrected for its size, and set against HSE06's band edges, with the energies of the states that are stable or nearly so from a larger supercell of 128 atoms", "program": "VASP 6.6.1 for the supercells and the alignment of the band edges, and our DFT code for the host's permittivities, gap in HSE06 and competing phases, with our own scripts for the search, the relaxations and the size correction", "known_error": "As it's run here, against 10 measured levels of interstitials (all in Si or Ge), this method was 0.08 eV off on average, or 7% of the gap (18% at worst), where guessing mid-gap is 27% off. Any that it didn't find in the gap (2) count as at its edge. That passed our mark. The tests of the method as it's run here weren't blind: the calculation, and our rules for which values count, were refined after results on those cases had been seen, though nothing was fitted to them. Formation energies were checked only for 8 interstitial 3d metals in Si, and were 0.43 eV (16%) from measured ones on average, and mostly too low.", "formation_energies": "They are VASP's, all lowered by 0.05 eV, which is our DFT code's difference from it on single points at a charge of +3, each with its own elements. That is because VASP's PAW files here are lighter."}, "values": {"host_band_gap_in_HSE06_eV": 2.42, "stable_charges": [3, 1, 0], "transition_levels": [{"charges": "+3/+1", "above_valence_band_eV": 1.52, "below_conduction_band_eV": 0.9}, {"charges": "+1/0", "rests_on": "a hydrogen-like model with r²SCAN's band mass", "above_valence_band_eV": 2.4, "below_conduction_band_eV": 0.02, "kind": "shallow donor"}], "formation_energy_with_fermi_level_at_valence_band_top_eV": {"+3": -1.87, "+2": -0.04, "+1": 1.18, "0": 3.58}, "formation_energy_with_fermi_level_in_mid_gap_eV": 1.76, "growth_for_these_energies": {"favours_the_defect": "most", "chemical_potentials_from_elements_at_0_K_eV": {"Al": -0.07}, "in_equilibrium_with": ["elemental Zn", "solid ZnAl₂Se₄ from the Materials Project"]}, "capture_of_a_carrier": {"charge_before": 1, "captures": "hole", "zero_phonon_line_eV": 1.22, "relaxation_energy_eV": 0.45, "mean_phonon_energy_meV": 32, "huang_rhys_factor": 13.9, "classical_barrier_to_nonradiative_capture_eV": 0.33, "emission_peak_if_radiative_eV": 0.77, "emission_width_at_300_K_eV": 0.38}}, "bader_charges": {"method": "Bader's partition of r²SCAN's density in our DFT code, on VASP's structures and spins, in units of e. They are usually much smaller than formal charges.", "by_the_cell's_charge": {"+3": {"guest": 2.26, "nearest_neighbours": [{"element": "Se", "count": 4, "mean_charge": -1.05, "in_the_perfect_crystal": -0.84}]}, "+1": {"guest": 2.15, "nearest_neighbours": [{"element": "Zn", "count": 1, "mean_charge": -0.09, "in_the_perfect_crystal": 0.84}, {"element": "Se", "count": 4, "mean_charge": -1.01, "in_the_perfect_crystal": -0.84}]}}}, "second_code": {"method": "Our DFT code repeated the stable states in r²SCAN as single points on VASP's structures and spins, with its own PAW files and its own energies of the elements. It then searched each for a lower electronic state, with the spin free and the atoms held. The structures, the band edges, any change in a larger supercell and any hydrogen-like estimate are taken from the first calculation, so those aren't checked.", "levels_above_valence_band": {"(+3/+1)": {"VASP_eV": 1.52, "dft_eV": 1.54, "difference_as_percent_of_the_gap": 0.7}}, "formation_energy_from_the_elements_in_mid_gap": {"VASP_eV": 1.75, "dft_eV": 1.7, "difference_as_percent": -3.0}, "search_by_charge": {"+3": "It found no state more than 0.05 eV lower.", "+1": "It found no state more than 0.05 eV lower."}}}, "HSE06": {"method": {"name": "HSE06 supercell at one k-point, with the atoms relaxed from where r²SCAN left them after a search in PBEsol, and from the structures that were supplied afterwards, and corrected for its size, with r²SCAN's changes of energy in a larger supercell of 128 atoms", "program": "Our DFT code, after the semilocal runs in VASP 6.6.1, with our own scripts for the search, the relaxations and the size correction", "known_error": "As it's run here, against 9 measured levels of interstitials (all in Si or Ge), this method was 0.13 eV off on average, or 12% of the gap (28% at worst), where guessing mid-gap is 26% off. Any that it didn't find in the gap (2) count as at its edge. That missed our pass mark, since it lacked over a fifth of the levels. It gave no value for 1 more. The tests of the method as it's run here weren't blind: the calculation, and our rules for which values count, were refined after results on those cases had been seen, though nothing was fitted to them."}, "values": {"host_band_gap_eV": 2.42, "stable_charges": [3, 1, 0], "transition_levels": [{"charges": "+3/+1", "above_valence_band_eV": 1.66, "below_conduction_band_eV": 0.76}, {"charges": "+1/0", "rests_on": "a hydrogen-like model with r²SCAN's band mass", "above_valence_band_eV": 2.4, "below_conduction_band_eV": 0.02, "kind": "shallow donor"}]}}, "DD-RSH-CAM": {"method": {"name": "DD-RSH-CAM supercell at one k-point, with the atoms relaxed from where r²SCAN left them after a search in PBEsol, and from the structures that were supplied afterwards, and corrected for its size, with r²SCAN's changes of energy in a larger supercell of 128 atoms", "program": "Our DFT code, after the semilocal runs in VASP 6.6.1, with our own scripts for the search, the relaxations and the size correction", "known_error": "As it's run here, against 9 measured levels of interstitials (all in Si or Ge), this method was 0.23 eV off on average, or 20% of the gap (54% at worst), and mostly too high, where guessing mid-gap is 26% off. Any that it didn't find in the gap (2) count as at its edge. That missed our pass mark, since it lacked over a fifth of the levels. It gave no value for 1 more. The tests of the method as it's run here weren't blind: the calculation, and our rules for which values count, were refined after results on those cases had been seen, though nothing was fitted to them."}, "values": {"host_band_gap_eV": 3.08, "stable_charges": [3, 1, 0], "transition_levels": [{"charges": "+3/+1", "above_valence_band_eV": 2.11, "below_conduction_band_eV": 0.97}, {"charges": "+1/0", "rests_on": "a hydrogen-like model with r²SCAN's band mass", "above_valence_band_eV": 3.06, "below_conduction_band_eV": 0.02, "kind": "shallow donor"}]}}}, "agreement": "The functionals r²SCAN, HSE06 and DD-RSH-CAM agree that this defect can turn positive (a donor level), and that it is stable at a charge of +3, +1 and 0. A level counts here however deep it is, and needn't dope the crystal. Of the levels that can be compared, (+3/+1) differs most: r²SCAN, HSE06 and DD-RSH-CAM put it 63%, 69% and 69% of the way up their gaps, and differ by 6% of the gap. These results aren't independent: they share the structures that were supplied, the hybrids otherwise start from r²SCAN's structures and spins, or from each other's, and try no other charge, and r²SCAN takes HSE06's band edges.", "formation_energy_from_the_elements_in_mid_gap": {"about": "The guest comes from its element at 0 K, and any atom that it replaces returns to its own, so no compound limits their chemical potentials. The Fermi level is in the middle of HSE06's gap, and each method has its own lowest charge there. The elements have r²SCAN's structures and magnetic orders in each method, but for weak moments and moves worth under 0.05 eV, and any change that r²SCAN found in a larger supercell is added in each. Unless it's noted otherwise, the r²SCAN and rev-vdW-DF2 values are VASP's, shifted by our DFT code's difference from it on single points in r²SCAN. The HSE06 value comes from the same code and supercells as its levels, with no dispersion forces. The rev-vdW-DF2 value comes from single points in VASP on r²SCAN's structures and spins, at each charge within 0.5 eV of the lowest in r²SCAN. HSE06's and rev-vdW-DF2's formation energies haven't been checked against measurements.", "r²SCAN": {"program": "VASP, shifted towards our DFT code", "charge": 3, "energy_eV": 1.7}, "HSE06": {"program": "our DFT code", "charge": 3, "energy_eV": 1.61, "by_charge_with_fermi_level_at_valence_band_top_eV": {"+3": -2.02, "+1": 1.29}}, "rev-vdW-DF2": {"program": "VASP, shifted towards our DFT code", "charge": 3, "energy_eV": 1.69}, "agreement": {"on_the_sign": "they agree", "spread_eV": 0.09, "spread_as_percent_of_the_mean_size": 5}}, "explaining_quantities": {"about": "These are for the first supercell, and the charges that came out stable, except those whose energy is only an estimate. Each functional relaxes from the last one's structure, and stops once it's predicted to gain under 8 meV more (16 in r²SCAN, after its first step), so distances may be a few hundredths of an Å off its own minimum, or still the last one's. One k-point can split bonds that should be equal, by as much as 6% for a soft centre in a narrow gap, and so a splitting of that size doesn't show a real distortion. A guest's move off its site may be false too. Orbitals are Kohn–Sham ones at the supercell's one k-point, which misses the band edges, and count from that functional's own valence-band top with no correction for the cell's charge, so they aren't transition levels. The nearest atoms needn't all be bonded.", "host_band_edges_on_r²SCAN's_structure_with_the_mean_potentials_aligned": {"r²SCAN": {"valence_band_top_eV": 0.0, "conduction_band_bottom_eV": 1.86}, "HSE06": {"valence_band_top_eV": -0.34, "conduction_band_bottom_eV": 2.08}}, "host_static_permittivity_in_r²SCAN_principal_values": [9.5, 9.5, 9.5], "r²SCAN": {"moments_and_shares": "within VASP's atomic spheres", "by_charge": {"+3": {"nearest_atoms_Å": {"Se": [2.4, 2.4, 2.41, 2.41]}, "largest_move_of_a_host_atom_Å": 4.91, "the_cell's_moment_μB": 0, "highest_filled_orbital": {"eV": -0.15, "percent_on_the_guest": 0}, "lowest_empty_orbital": {"eV": 2.36, "percent_on_the_guest": 0}}, "+1": {"no_atom_moved_in_this_functional": true, "nearest_atoms_Å": {"Zn": [2.42], "Se": [2.5, 2.51, 2.51, 2.57]}, "largest_move_of_a_host_atom_Å": 2.85, "the_cell's_moment_μB": 0, "highest_filled_orbital": {"eV": 1.12, "percent_on_the_guest": 5}, "lowest_empty_orbital": {"eV": 2.78, "percent_on_the_guest": 5}}}}, "HSE06": {"moments_and_shares": "Hirshfeld's and Voronoi's, in our DFT code", "by_charge": {"+3": {"nearest_atoms_Å": {"Se": [2.4, 2.41, 2.41, 2.41]}, "largest_move_of_a_host_atom_Å": 4.91, "the_cell's_moment_μB": 0, "highest_filled_orbital": {"eV": -0.19, "percent_on_the_guest": 0}, "lowest_empty_orbital": {"eV": 2.99, "percent_on_the_guest": 0}}, "+1": {"nearest_atoms_Å": {"Zn": [2.4], "Se": [2.48, 2.5, 2.5, 2.53]}, "largest_move_of_a_host_atom_Å": 2.85, "the_cell's_moment_μB": 0, "highest_filled_orbital": {"eV": 1.33, "percent_on_the_guest": 12}, "lowest_empty_orbital": {"eV": 3.39, "percent_on_the_guest": 6}}}}, "DD-RSH-CAM": {"moments_and_shares": "Hirshfeld's and Voronoi's, in our DFT code", "by_charge": {"+3": {"nearest_atoms_Å": {"Se": [2.39, 2.39, 2.4, 2.4]}, "largest_move_of_a_host_atom_Å": 4.91, "the_cell's_moment_μB": 0, "highest_filled_orbital": {"eV": -0.19, "percent_on_the_guest": 0}, "lowest_empty_orbital": {"eV": 3.61, "percent_on_the_guest": 0}}, "+1": {"nearest_atoms_Å": {"Zn": [2.41], "Se": [2.48, 2.5, 2.5, 2.53]}, "largest_move_of_a_host_atom_Å": 2.88, "the_cell's_moment_μB": 0, "highest_filled_orbital": {"eV": 1.6, "percent_on_the_guest": 13}, "lowest_empty_orbital": {"eV": 4.01, "percent_on_the_guest": 6}}}}}, "structure": {"host": {"relaxed_in": "r²SCAN", "relaxed_by": "our DFT code", "cell": {"a": 5.667}, "sites": [["Zn", "4a", 0, 0, 0], ["Se", "4c", 0.25, 0.25, 0.25]], "starting_structure": "a measured one from the Crystallography Open Database"}, "defect_in_r²SCAN": {"supercell_vectors_Å": [[-8.5, 0.0, 8.5], [0.0, 8.5, 8.5], [-8.5, 8.5, 0.0]], "the_16_nearest_atoms_from_the_guest_by_charge_Å": {"+3": [["Se", 1.39, -1.38, -1.39], ["Se", -1.38, 1.38, -1.4], ["Se", 1.4, 1.38, 1.39], ["Se", -1.38, -1.41, 1.39], ["Zn", 2.83, -2.82, 0.03], ["Zn", -0.03, -2.83, -2.84], ["Zn", 2.84, 0.04, -2.84], ["Zn", -2.85, -0.11, 2.85], ["Zn", 0.11, 2.86, 2.85], ["Zn", -2.86, 2.86, -0.11], ["Zn", -2.86, 0.0, -2.86], ["Zn", 2.86, 0.0, 2.86], ["Zn", -2.86, -2.86, 0.0], ["Zn", 0.01, -2.86, 2.86], ["Zn", 0.01, 2.87, -2.86], ["Zn", 2.87, 2.86, -0.01]], "+1": [["Zn", 1.39, -1.42, 1.39], ["Se", 1.21, 1.82, 1.21], ["Se", -1.82, -1.2, 1.25], ["Se", 1.25, -1.21, -1.82], ["Se", -1.48, 1.49, -1.47], ["Zn", 2.65, 0.41, 2.66], ["Zn", 2.7, -2.66, -0.42], ["Zn", -0.42, -2.66, 2.7], ["Zn", -0.26, -2.61, -3.14], ["Zn", -3.14, -2.61, -0.26], ["Zn", 2.63, 3.17, -0.28], ["Zn", -0.28, 3.16, 2.63], ["Zn", 2.63, 0.29, -3.17], ["Zn", -3.17, 0.29, 2.63], ["Zn", -2.99, 0.21, -2.98], ["Zn", -0.19, 3.0, -2.98]]}}}, "notes": {"on all the methods": ["Charges from +3 to −1 were calculated, in a supercell of 54 atoms whose images lie 12.0 Å apart. There, at one mean-value k-point, away from Γ, VASP relaxed 67 defect structures with PBEsol, and then, with r²SCAN, the best at each charge that the defect held. A relaxation stops, often at its first step in the second functional, once it is predicted to gain under 4 meV more in the first or 8 meV in the second (16 after its first step), and that gain is counted. One that runs out of steps may have up to 50 meV left. The size correction (after Kumagai and Oba) uses a static permittivity of 9.5. Of the structures in PBEsol, 36 began from random places, at charges of +3, +2 and +1. Where PBEsol left other forms near the best there, the lowest few were relaxed in r²SCAN too. Last, ten in PBEsol began from the best structure of a nearby charge. That stage, with its finds carried to nearby charges, lowered the first supercell's own state by 0.54 eV at +2. After all that, one more structure was supplied, since earlier runs suggested a lower state or a further stable charge. At +3 there was one that this study's own search had found and set aside, since atoms that it pushes outwards end in the far half of the first supercell. That one was relaxed in r²SCAN in the first supercell and, if it was sound there, in the larger one, which decides. That lowered r²SCAN's own state by 0.58 eV at +3. A form that had been set aside was also relaxed in PBEsol at any nearby charges that the defect held, and was supplied there only if it then seemed likely to win. At +3 one Zn that has left its site ends 4.9 Å from the defect's centre in the first supercell. Such a form may be two defects that would part further in a crystal, and the size correction takes its charge as one point, so its energy is less sure than usual.", "But for what was supplied, only its likeliest places and some random ones were calculated, so a lower one may have been missed.", "A guest that takes a host atom's site, and leaves that atom between the others, can count as this defect too, but the search often misses such forms. The values aren't compared with those of the two as separate defects, which may cost less.", "At a charge of +3 and +1 it has in effect taken one Zn's site in the first supercell, so the atom without a site is the host's.", "Only the nearest neighbours are listed, so longer bonds may be left out.", "Every value leaves out spin–orbit coupling, which in r²SCAN narrows the host's gap by 0.12 eV (7%).", "The host was relaxed with its symmetry kept. On a coarser k-mesh that both codes took, VASP's gap with the supercell's PAW files differs from our DFT code's in HSE06 by −0.020 eV (−0.8%), and in DD-RSH-CAM by −0.033 eV (−1.1%).", "DD-RSH-CAM's share of exact exchange comes from the electronic permittivity in r²SCAN, and wasn't made self-consistent. Fitted to the screening in the random-phase approximation on r²SCAN's bands, its inverse range is 1.23 Å⁻¹.", "The search can still miss a lower structure. In 91 settled defects of a random sample, twelve further random starting structures at each charge that they held lowered the least energy at some Fermi level by over 0.1 eV in 11, in r²SCAN's first supercell. The median of those falls was 0.4 eV (17% of the gap), and the largest 1.9 eV. Counting unstable charges too, 27 of 424 states fell by over 0.1 eV. This record's values include no such further random structures.", "To scale any error here, 0.1 eV is 4.1% of this crystal's gap in HSE06. The tests and other runs of ours that the methods' notes cite mostly used earlier builds of the programs."], "on r²SCAN": ["Aligned by the mean electrostatic potential, HSE06's valence-band top lies 0.34 eV below r²SCAN's, and its conduction-band bottom 0.22 eV above r²SCAN's, whose gap is 1.86 eV with the supercell's settings. Unless it is said below, a deep level stays put while those edges move, so its depth changes by that edge's shift.", "With r²SCAN, VASP also relaxed the states that are stable or nearly so in a larger supercell, of 128 atoms whose images lie 16.0 Å apart, and corrected them likewise. That changed their energies by −0.02 eV at +3, +0.05 eV at +2 and +0.02 eV at +1. The results include those changes, while the structures and the relaxation that follows a capture are the first cell's. Any other charge takes the change of the nearest one that was repeated. Counting from the valence-band top, the first cell alone gave (+3/+1) at 1.50 eV; (+1/0) shallow, about 0.021 eV from the conduction-band bottom by a hydrogen-like model.", "The level (+3/+1) takes more than one electron at once (negative U), and there the charge +2 lies 0.31 eV higher. The level (+1/0) is shallow: no deeper state of its electron was found by a search that began in PBEsol, and a hydrogen-like model with a calculated band mass of 0.14 free-electron masses binds it by roughly 0.021 eV.", "At a charge of +3, it has 4 Se at 2.40 Å, and one Zn atom has moved 4.9 Å away from it. At a charge of +1, it has 1 Zn at 2.42 Å and 4 Se at 2.50 to 2.57 Å, and one Zn atom has moved 2.8 Å away from it.", "From its element at 0 K, whatever else that would form, it costs 0.06 eV less.", "At a charge of +1 the defect can capture a hole from the valence-band top, which frees 1.22 eV. The atoms then move, by 2.6 amu^½ Å in mass-weighted distance, and give 0.45 eV to phonons, so the emission peaks at 0.77 eV. Of that relaxation, 0.11 eV is the correction for the cell's size, mostly for the ions' polarisation beyond it. The motion and its forces are only those within the cell. By the forces that set off that motion, the phonons' mean energy is 32 meV, and so the Huang–Rhys factor is 14. That makes the band 0.28 eV wide at half its height in the cold, and 0.38 eV at 300 K. The two states' parabolas cross 0.33 eV up, which is the classical barrier to capture without light. Any error in HSE06's gap passes into these energies. This capture is at the level (+2/+1), 1.22 eV above the valence-band top and 1.20 eV below the conduction-band bottom. That isn't among the levels above, since the state at a charge of +2 misses being stable by 0.31 eV where it comes nearest. In that state, with one unpaired electron and 42% of the atoms' spin on one Zn, it has 4 Se at 2.45 Å and 1 Zn at 2.69 Å, and one Zn atom has moved 2.9 Å away from it. Stiff modes rule the phonons' mean energy, so the Huang–Rhys factor is a lower bound. In our tests of an earlier version of this method in GaN, emission peaks were 0.15 to 0.9 eV too low, or 4 to 26% of its gap.", "With the Fermi level at the valence-band top, the formation energy is 6.95 eV at a charge of −1. By these runs that charge is never stable, and in a larger cell the defect may not keep it.", "With the Fermi level less than 0.62 eV above the valence-band top its energy is below zero, so it would form until it had pushed the Fermi level back.", "The size correction reaches 1.8 eV in the first supercell, so the energy at a charge of +3 is less sure. HSE06 often makes so wide a gap too narrow, by a few tenths of an eV or, in the widest, by over 2 eV, so levels may lie further from one edge or both than is given, and one just inside the true gap may be missed. The edges' error also passes into the formation energies of charged states, and of those with a shallow or localised carrier.", "The chemical potentials rest on energies at 0 K in r²SCAN, by our DFT code, of the elements, the host and any competing phases, each relaxed within its symmetry and searched for lower magnetic states in small cells. Those phases were picked from lists of known and predicted crystals by earlier calculations and learned potentials' estimates, so one may have been missed. Unmeasured cells that seem to be only the host with a little of the guest weren't counted."], "on HSE06": ["Our DFT code then relaxed the perfect cell and six of the defect's structures in HSE06, on the same lattice. The perfect cell's atoms hardly moved. The valence-band top is the perfect cell's highest level, moved by HSE06's step from its k-point to the true top, and the gap of 2.4 eV is HSE06's by our DFT code.", "At each structure's end our DFT code searched for a lower electronic state, with the net spin free. The atoms were held in that search, so it can miss a state that is lower only once they have moved. For the states that count it found none more than 0.03 eV lower.", "Last, this hybrid relaxed the defect straight from each supplied structure. At +3 that gave the state that counts, whose gain on relaxing is from there.", "With r²SCAN, VASP also relaxed the states that are stable or nearly so in a larger supercell, of 128 atoms whose images lie 16.0 Å apart, and corrected them likewise. That changed their energies by −0.02 eV at +3, +0.05 eV at +2 and +0.02 eV at +1. HSE06 wasn't run in that cell, and its energies at those charges are given the same changes. Any other charge takes the change of the nearest one that was repeated.", "As the Fermi level rises through the gap, the defect's charge goes from +3 to +1, then 0. (+3/+1) lies 1.66 eV above the valence-band top and 0.76 eV below the conduction-band bottom. It takes more than one electron at once (negative U), and there the charge +2 lies 0.36 eV higher. (+1/0) is shallow: no deeper state of its electron was found, and a hydrogen-like model with a calculated band mass of 0.14 free-electron masses binds it by roughly 0.021 eV. No negative state was found to be stable in the gap (though the crossing (+1/−1) lies only 0.48 eV inside the conduction band).", "Counting from the valence-band top, the study from r²SCAN's energies, in the same gap, has (+3/+1) at 1.52 eV; (+1/0) shallow, about 0.021 eV from the conduction-band bottom by a hydrogen-like model.", "At a charge of +3, it has 4 Se at 2.41 Å, and one Zn atom has moved 4.9 Å away from it. At a charge of +1, it has 1 Zn at 2.40 Å and 4 Se at 2.48 to 2.53 Å, and one Zn atom has moved 2.9 Å away from it.", "The defect's own relaxation in HSE06 gained 0.02 eV at +3, 0.01 eV at +2, 0.02 eV at +1, 0.02 eV at 0 and 0.04 eV at −1.", "The following capture's numbers are only for information, and aren't settled, since one of its two states isn't counted as stable. At a charge of +1 the defect can capture a hole from the valence-band top, which frees 1.30 eV. The atoms then move, by 2.7 amu^½ Å in mass-weighted distance, and give 0.48 eV to phonons, so the emission peaks at 0.83 eV. Of that relaxation, 0.11 eV is the correction for the cell's size, mostly for the ions' polarisation beyond it. The motion and its forces are only those within the cell. By the forces that set off that motion, the phonons' mean energy is 33 meV, and so the Huang–Rhys factor is 14. That makes the band 0.30 eV wide at half its height in the cold, and 0.39 eV at 300 K. The two states' parabolas cross 0.36 eV up, which is the classical barrier to capture without light. Any error in HSE06's gap passes into these energies. This capture is at the level (+2/+1), 1.30 eV above the valence-band top and 1.12 eV below the conduction-band bottom. That isn't among the levels above, since the state at a charge of +2 misses being stable by 0.36 eV where it comes nearest. In that state, with one unpaired electron and 32% of the atoms' spin on one Zn, it has 4 Se at 2.45 Å and 1 Zn at 2.71 Å, and one Zn atom has moved 2.9 Å away from it.", "A shallow level's depth isn't the hybrid's own, since the model takes the mass and permittivity that the study in r²SCAN used. HSE06 often makes so wide a gap too narrow, by a few tenths of an eV or, in the widest, by over 2 eV, so levels may lie further from one edge or both than is given, and one just inside the true gap may be missed."], "on DD-RSH-CAM": ["Our DFT code then relaxed the perfect cell and six of the defect's structures in DD-RSH-CAM, on the same lattice. The perfect cell's atoms hardly moved. The valence-band top is the perfect cell's highest level, moved by DD-RSH-CAM's step from its k-point to the true top, and the gap of 3.1 eV is DD-RSH-CAM's by our DFT code. DD-RSH-CAM's share of exact exchange falls from 100% at short range to 16% at long range, which is the inverse of the crystal's electronic permittivity, and is half way between at 0.4 Å.", "At each structure's end our DFT code searched for a lower electronic state, with the net spin free. The atoms were held in that search, so it can miss a state that is lower only once they have moved. For the states that count it found none more than 0.03 eV lower.", "Last, this hybrid relaxed the defect straight from each supplied structure. At +3 that gave the state that counts, whose gain on relaxing is from there.", "With r²SCAN, VASP also relaxed the states that are stable or nearly so in a larger supercell, of 128 atoms whose images lie 16.0 Å apart, and corrected them likewise. That changed their energies by −0.02 eV at +3, +0.05 eV at +2 and +0.02 eV at +1. DD-RSH-CAM wasn't run in that cell, and its energies at those charges are given the same changes. Any other charge takes the change of the nearest one that was repeated.", "As the Fermi level rises through the gap, the defect's charge goes from +3 to +1, then 0. (+3/+1) lies 2.11 eV above the valence-band top and 0.97 eV below the conduction-band bottom. It takes more than one electron at once (negative U), and there the charge +2 lies 0.36 eV higher. (+1/0) is shallow: no deeper state of its electron was found, and a hydrogen-like model with a calculated band mass of 0.14 free-electron masses binds it by roughly 0.021 eV. No negative state was found to be stable in the gap (though the crossing (+1/−1) lies only 0.16 eV inside the conduction band).", "Counting from the valence-band top, the study from r²SCAN's energies, in HSE06's gap of 2.4 eV, has (+3/+1) at 1.52 eV; (+1/0) shallow, about 0.021 eV from the conduction-band bottom by a hydrogen-like model. That puts (+3/+1) 0.90 eV below HSE06's conduction-band bottom.", "At a charge of +3, it has 4 Se at 2.39 Å, and one Zn atom has moved 4.9 Å away from it. At a charge of +1, it has 1 Zn at 2.41 Å and 4 Se at 2.48 to 2.53 Å, and one Zn atom has moved 2.9 Å away from it.", "At a charge of −1 it can rearrange, but the best such structure that was found misses being stable by 0.34 eV where it comes nearest: it has 4 Zn at 2.46 to 2.98 Å and 3 Se at 2.63 Å, and one Zn atom has moved 1.8 Å off its site.", "The defect's own relaxation in DD-RSH-CAM gained 0.05 eV at +3, 0.03 eV at +2, 0.05 eV at +1, 0.07 eV at 0 and 0.08 eV at −1.", "The following capture's numbers are only for information, and aren't settled, since one of its two states isn't counted as stable. At a charge of +1 the defect can capture a hole from the valence-band top, which frees 1.75 eV. The atoms then move, by 2.8 amu^½ Å in mass-weighted distance, and give 0.49 eV to phonons, so the emission peaks at 1.26 eV. Of that relaxation, 0.11 eV is the correction for the cell's size, mostly for the ions' polarisation beyond it. The motion and its forces are only those within the cell. By the forces that set off that motion, the phonons' mean energy is 35 meV, and so the Huang–Rhys factor is 14. That makes the band 0.31 eV wide at half its height in the cold, and 0.40 eV at 300 K. The two states' parabolas cross 0.81 eV up, which is the classical barrier to capture without light. Any error in DD-RSH-CAM's gap passes into these energies. This capture is at the level (+2/+1), 1.75 eV above the valence-band top and 1.33 eV below the conduction-band bottom. That isn't among the levels above, since the state at a charge of +2 misses being stable by 0.36 eV where it comes nearest. In that state, with one unpaired electron and 33% of the atoms' spin on one Zn, it has 4 Se at 2.43 Å and 1 Zn at 2.69 Å, and one Zn atom has moved 2.9 Å away from it.", "A shallow level's depth isn't the hybrid's own, since the model takes the mass and permittivity that the study in r²SCAN used."]}, "run_times": ["HSE06 single point, with a search for lower states, in our DFT code, 2 runs (54 to 55 atoms): 165 to 751 s each on 8 vCPUs (AMD EPYC, Intel Xeon).", "HSE06 relaxation, with a search for lower states, in our DFT code, 8 runs (54 to 55 atoms): 67 to 586 s each on 8 vCPUs (AMD EPYC, Intel Xeon).", "HSE06 band edges of the host in our DFT code (2 atoms): 4 s on 16 vCPUs (AMD EPYC).", "DD-RSH-CAM single point, with a search for lower states, in our DFT code, 2 runs (54 to 55 atoms): 207 s each on 8 vCPUs (AMD EPYC).", "DD-RSH-CAM relaxation, with a search for lower states, in our DFT code, 8 runs (54 to 55 atoms): 143 to 902 s each on 8 vCPUs (AMD EPYC, Intel Xeon).", "DD-RSH-CAM band edges of the host in our DFT code (2 atoms): 8 s on 16 vCPUs (AMD EPYC).", "HSE06 single point of a reference in our DFT code (1 atoms): 11 s on 8 vCPUs (AMD EPYC).", "r²SCAN single point, with a search for lower states, in our DFT code, 3 runs (54 to 55 atoms): 29 to 39 s each on 8 vCPUs (AMD EPYC).", "r²SCAN single point of a reference in our DFT code (1 atoms): 3 s on 8 vCPUs (AMD EPYC)."]}